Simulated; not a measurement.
{"formula": "Rb2KInCl6", "space_group": "P2_1/c", "property": "orbital make-up of the electronic states", "method": {"name": "r²SCAN+rVV10, with Löwdin's projections of the states", "program": "our DFT code", "known_error": "In our tests on 61 crystals, our DFT code and VASP agreed within 0.05 eV on a centre and 1 point on a share nine times in ten, but another choice of orbitals often changes a share by 10 to 60% of itself, and typically moves a centre by 0.1 eV, or by 0.3 for an early metal's d and 0.7 for a metal's p."}, "notes": ["Our DFT code projects the states on free atoms' orbitals, made orthogonal by Löwdin's method, and our own script averages over energy, so counts and shares are approximate.", "A shell's centre is the mean energy of the middle 80% of its filled states, over all its element's atoms, and its marks are the means around their 10% and 90% points. Its count includes its share of the bonds, so a formally empty shell has one too.", "Energies are from the valence-band top, and states are counted down to −17 eV. A shell may have gaps between its marks, so its centre is a mean and needn't be a level. Weight in a distant band can pull a mark far out, and the centre too.", "The shares of the highest filled and the lowest empty state are means over any states that are degenerate with them. Those within 0.3 eV can differ, since a flatter band nearby can outweigh that state.", "The rest of the states lies in shells that aren't named, such as most elements' outer s, or in no orbital, as between the atoms. Most metals' empty p shells aren't projected on, so their neighbours' counts and shares take in part of that weight.", "These states are calculated without spin–orbit coupling, which would split In 5p and Rb 4p.", "The remaining notes are on the crystal's structure and ground state.", "The gap of a halide in r²SCAN+rVV10 is typically 25 to 35% too narrow, by our tests."], "caution": "The crystal's structure or ground state is in some doubt; see the notes after the results.", "values": {"filled_shells": {"Rb 4p": {"electrons_per_atom": 6.0, "centre_eV": -8.19, "lower_mark_eV": -8.2, "upper_mark_eV": -8.1}, "K 3p": {"electrons_per_atom": 6.0, "centre_eV": -10.92, "lower_mark_eV": -11.1, "upper_mark_eV": -10.9}, "In 5s": {"electrons_per_atom": 0.8, "centre_eV": -5.59, "lower_mark_eV": -13.6, "upper_mark_eV": -4.1}, "In 5p": {"electrons_per_atom": 1.4, "centre_eV": null, "lower_mark_eV": null, "upper_mark_eV": -2.0}, "Cl 3p": {"electrons_per_atom": 5.6, "centre_eV": -0.8, "lower_mark_eV": -2.4, "upper_mark_eV": -0.1}}, "shares_within_0.3_eV_of_the_valence_band_top_percent": {"Cl 3p": 99, "the rest": 1}, "shares_within_0.3_eV_of_the_conduction_band_bottom_percent": {"In 5s": 45, "Cl 3p": 29, "the rest": 26}, "shares_of_the_highest_filled_state_percent": {"Cl 3p": 99, "the rest": 1}, "shares_of_the_lowest_empty_state_percent": {"In 5s": 40, "Cl 3p": 23, "the rest": 37}}, "structure": {"cell": {"a": 7.326, "b": 7.788, "c": 12.953, "beta": 124.56}, "sites": [["Rb", "4e", 0.2767, 0.0725, 0.7523], ["K", "2a", 0, 0, 0], ["In", "2d", 0.5, 0, 0.5], ["Cl", "4e", 0.1838, 0.0208, 0.2725], ["Cl", "4e", 0.2581, 0.6734, 0.043], ["Cl", "4e", 0.3766, 0.2231, 0.0461]], "relaxed_in": "r²SCAN+rVV10", "starting_structure": "a calculated one from the Alexandria database"}, "ground_state": {"method": "r²SCAN+rVV10", "program": "our DFT code", "energy_above_hull_meV_per_atom": 14, "magnetic_order": "none"}, "notes_on_the_results": {"notes": ["Part of In 5p lies far down, among the s bands, which pull its lower mark down to −13.3 eV, and can pull its centre too, which comes out at −6.64 eV, so neither is given as a value.", "The highest energy at which Rb 4p holds most of the states is −8.14 eV, and the next band begins 3.85 eV above that. The highest energy at which K 3p holds most of the states is −10.84 eV, and the next band begins 2.55 eV above that.", "The remaining notes are on the crystal's structure and ground state.", "Learned potentials relaxed some other structures of this formula and put them higher, and DFT didn't calculate them, so one may still be lower."]}, "run_times": {"this_property": ["Our DFT code, r²SCAN+rVV10 single point with density of states (20 atoms, 48 k-points, 336-point k-mesh for the density of states): 71 s on 16 vCPUs (Intel Xeon)."]}}